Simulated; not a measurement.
{"formula": "GaSb", "space_group": "F-43m", "property": "orbital make-up of the electronic states", "method": {"name": "r²SCAN+rVV10, with Löwdin's projections of the states", "program": "our DFT code", "known_error": "In our tests on 61 crystals, our DFT code and VASP agreed within 0.05 eV on a centre and 1 point on a share nine times in ten, but another choice of orbitals often changes a share by 10 to 60% of itself, and typically moves a centre by 0.1 eV, or by 0.3 for an early metal's d and 0.7 for a metal's p."}, "notes": ["Our DFT code projects the states on free atoms' orbitals, made orthogonal by Löwdin's method, and our own script averages over energy, so counts and shares are approximate.", "A shell's centre is the mean energy of the middle 80% of its filled states, over all its element's atoms, and its marks are the means around their 10% and 90% points. Its count includes its share of the bonds, so a formally empty shell has one too.", "Energies are from the valence-band top, and states are counted down to −17 eV. A shell may have gaps between its marks, so its centre is a mean and needn't be a level. Weight in a distant band can pull a mark far out, and the centre too.", "The shares of the highest filled and the lowest empty state are means over any states that are degenerate with them. Those within 0.3 eV can differ, since a flatter band nearby can outweigh that state.", "The rest of the states lies in shells that aren't named, such as most elements' outer s, or in no orbital, as between the atoms.", "These states are calculated without spin–orbit coupling, which would split Sb 5p.", "The remaining notes are on the crystal's structure and ground state.", "Without spin–orbit coupling, a narrow gap in r²SCAN+rVV10 of a compound of Sb, Te, Hg or Tl can be too wide as well as too narrow.", "With spin–orbit coupling a gap in r²SCAN+rVV10 is usually too narrow, so it needn't be nearer the real one than the gap without."], "values": {"filled_shells": {"Ga 4s": {"electrons_per_atom": 1.1, "centre_eV": -7.04, "lower_mark_eV": -10.8, "upper_mark_eV": -3.8}, "Ga 4p": {"electrons_per_atom": 2.0, "centre_eV": null, "lower_mark_eV": null, "upper_mark_eV": -1.3}, "Sb 5s": {"electrons_per_atom": 1.4, "centre_eV": -9.71, "lower_mark_eV": -11.2, "upper_mark_eV": -5.4}, "Sb 5p": {"electrons_per_atom": 3.4, "centre_eV": -3.07, "lower_mark_eV": -6.6, "upper_mark_eV": -1.1}}, "shares_within_0.3_eV_of_the_valence_band_top_percent": {"Sb 5p": 75, "Ga 4p": 22, "the rest": 2}, "shares_within_0.3_eV_of_the_conduction_band_bottom_percent": {"Ga 4s": 38, "Sb 5s": 26, "Ga 4p": 19, "Sb 5p": 14, "the rest": 3}, "shares_of_the_highest_filled_state_percent": {"Sb 5p": 79, "Ga 4p": 19, "the rest": 2}, "shares_of_the_lowest_empty_state_percent": {"Ga 4s": 58, "Sb 5s": 41, "the rest": 1}}, "structure": {"cell": {"a": 6.104}, "sites": [["Ga", "4a", 0, 0, 0], ["Sb", "4c", 0.25, 0.25, 0.25]], "relaxed_in": "r²SCAN+rVV10", "starting_structure": "a calculated one from the Materials Project"}, "ground_state": {"method": "r²SCAN+rVV10", "program": "our DFT code", "energy_above_hull_meV_per_atom": 0, "magnetic_order": "none"}, "notes_on_the_results": {"notes": ["Part of Ga 4p lies far down, among the s bands, which pull its lower mark down to −10.1 eV, and can pull its centre too, which comes out at −3.90 eV, so neither is given as a value."]}, "run_times": {"this_property": ["Our DFT code, r²SCAN+rVV10 single point with density of states (2 atoms, 8×8×8 k-mesh, 16×16×16 k-mesh for the density of states): 9 s on 4 vCPUs (AMD EPYC)."]}}